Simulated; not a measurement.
{"formula": "Nd2Ru2O7", "space_group": "Fd-3m", "property": "effective masses", "method": {"name": "r²SCAN without spin–orbit coupling or phonons, as the bare bands' conductivity masses, averaged over each edge's carriers at 300 K", "program": "Our DFT code and BoltzTraP2 26.3.1", "known_error": "We have no test on magnets or on bands as narrow as its holes', whose masses depend strongly on the functional, and whose real carriers often hop as small polarons."}, "notes": ["The distance to the next band is the least at one k-point, among the states within 0.1 eV of the edge.", "The masses are averaged over magnetic domains.", "Real 4f levels, which are left out, can lie within the gap, and then take the place of a band edge.", "The moments are held in their order, which a real crystal may have lost at 300 K. Another order, even of nearly the same energy, can halve or double a heavy mass.", "The remaining notes are on the crystal's structure and ground state.", "Nd is calculated as trivalent, with its 4f electrons held in the core, so their moment and levels are left out. Its PAW file is pslibrary's, regenerated with an added f projector that was set by agreement with VASP.", "r²SCAN can choose the wrong magnetic order, or give one to a crystal that really has none."], "caution": "Some of these results are doubtful; see the notes after them.", "structure": {"origin_choice": 2, "cell": {"a": 10.381}, "sites": [["Nd", "16c", 0, 0, 0], ["Ru", "16d", 0.5, 0.5, 0.5], ["O", "8a", 0.125, 0.125, 0.125], ["O", "48f", 0.4193, 0.125, 0.125]], "relaxed_in": "r²SCAN", "starting_structure": "a calculated one from the Materials Project"}, "values": {"electron_mass_mₑ": 1.3, "electron_density_of_states_mass_mₑ": 1.2, "effective_density_of_conduction_states_at_300_K_per_cm3": 3.5e+19, "distance_to_the_next_conduction_band_of_its_spin_eV": 0.21, "hole_mass_mₑ": 4.8, "hole_density_of_states_mass_mₑ": 3.8, "effective_density_of_valence_states_at_300_K_per_cm3": 1.9e+20, "distance_to_the_next_valence_band_of_its_spin_eV": 0.0}, "ground_state": {"method": "r²SCAN", "program": "our DFT code", "energy_above_hull_meV_per_atom": 3, "magnetic_order_without_4f_moments": "antiferromagnetic", "kind_of_order_is_decided_in_this_method": false}, "notes_on_the_results": {"notes": ["The gap of these bands, 0.13 eV, is well under HSE06's, 1.56, but HSE06 can overstate the gaps of such compounds, so either may be the nearer.", "The real crystal may be a metal, without these band edges.", "The magnetic cell is twice as large as the crystal's primitive cell. That folds the bands, so the next band can be the same one, brought from another wavevector.", "The remaining notes are on the crystal's structure and ground state.", "The magnetic order is undecided, since the states that were compared may fill their orbitals differently.", "In its magnetic order, a distortion shifts atoms by up to 0.02 Å, which is averaged out in the structure that is given.", "Without a U, the gap in r²SCAN of a compound with moments on an open d shell can be several times too narrow.", "The ground state leaves out spin–orbit coupling, which is strong on Ru, and can change or remove the moments, and with them the order and any gap."]}, "run_times": {"this_property": ["Our DFT code, r²SCAN single point with band energies, 5 runs (44 atoms, 72 k-points, spin-polarised): from 53 s (bands at 18 k-points) to 7.4 min (bands at 320 k-points) on 16 vCPUs (AMD EPYC), summing to 20 min.", "BoltzTraP2, band interpolation and Boltzmann transport (44 atoms, 14 bands, 161 irreducible k-points): 4 s on 4 vCPUs (AMD EPYC).", "Together these used 5.3 vCPU-hours."]}}